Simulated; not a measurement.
{"formula": "V4W2Al3C3", "space_group": "C2/c", "property": "orbital make-up of the electronic states", "method": {"name": "r²SCAN, with Löwdin's projections of the states", "program": "our DFT code", "known_error": "In our tests on 61 crystals, our DFT code and VASP agreed within 0.05 eV on a centre and 1 point on a share nine times in ten, but another choice of orbitals often changes a share by 10 to 60% of itself, and typically moves a centre by 0.1 eV, or by 0.3 for an early metal's d and 0.7 for a metal's p."}, "notes": ["Our DFT code projects the states on free atoms' orbitals, made orthogonal by Löwdin's method, and our own script averages over energy, so counts and shares are approximate.", "A shell's centre is the mean energy of the middle 80% of its filled states, over all its element's atoms, and its marks are the means around their 10% and 90% points. Its count includes its share of the bonds, so a formally empty shell has one too.", "Energies are from the Fermi level, and states are counted down to −17 eV. A shell may have gaps between its marks, so its centre is a mean and needn't be a level. Weight in a distant band can pull a mark far out, and the centre too.", "Densities of states are of both spins, and are converged to about 5%, except beside narrow peaks and in dips. Those at the Fermi level are averaged over about 0.1 eV, so beside a steep edge they take in its tail.", "The rest of the states lies in shells that aren't named, such as most elements' outer s, or in no orbital, as between the atoms. Most metals' empty p shells aren't projected on, so their neighbours' counts and shares take in part of that weight.", "These states are calculated without spin–orbit coupling, which would split W 5d."], "values": {"filled_shells": {"V 3d": {"electrons_per_atom": 3.9, "centre_eV": -2.71, "lower_mark_eV": -6.6, "upper_mark_eV": -0.4}, "W 5d": {"electrons_per_atom": 4.9, "centre_eV": -3.86, "lower_mark_eV": -8.4, "upper_mark_eV": -0.9}, "Al 3p": {"electrons_per_atom": 2.3, "centre_eV": -3.77, "lower_mark_eV": -7.7, "upper_mark_eV": -1.7}, "C 2p": {"electrons_per_atom": 3.2, "centre_eV": -5.35, "lower_mark_eV": -7.1, "upper_mark_eV": -3.4}}, "states_at_the_fermi_level_per_eV_per_atom": 0.43, "mean_states_per_eV_per_atom_in_ranges_from_the_fermi_level": {"−1.5 to 0 eV": 0.41, "−0.3 to 0 eV": 0.43, "0 to 0.3 eV": 0.64, "0 to 1.5 eV": 0.76}, "shares_at_the_fermi_level_percent": {"V 3d": 68, "W 5d": 21, "Al 3p": 5, "C 2p": 3, "the rest": 3}, "states_at_the_fermi_level_per_eV_per_atom_of_its_element": {"V 3d": 0.88, "W 5d": 0.54, "Al 3p": 0.082, "C 2p": 0.046}}, "structure": {"cell": {"a": 8.792, "b": 5.076, "c": 13.54, "beta": 102.5}, "sites": [["V", "8f", 0.1118, 0.0833, 0.0857], ["V", "8f", 0.2215, 0.0835, 0.4143], ["W", "8f", 0.0538, 0.4165, 0.9108], ["Al", "4e", 0, 0.9268, 0.25], ["Al", "8f", 0.1718, 0.4116, 0.25], ["C", "4c", 0.25, 0.25, 0], ["C", "8f", 0.0855, 0.2436, 0.5]], "relaxed_in": "r²SCAN", "starting_structure": "a calculated one from the Open Quantum Materials Database"}, "ground_state": {"method": "r²SCAN", "program": "our DFT code", "energy_above_hull_meV_per_atom": 40, "magnetic_order": "none"}, "notes_on_the_results": {"notes": ["Within 1.5 eV of the Fermi level the density of states, per eV and atom and averaged over about 0.1 eV, is highest (1.20) at +1.40 eV. Within 1.5 eV of the Fermi level it is lowest (0.32) at −1.05 eV."]}, "run_times": {"this_property": ["Our DFT code, r²SCAN single point with density of states (24 atoms, 8×8×8 k-mesh, 15×15×15 k-mesh for the density of states): 12 min on 16 vCPUs (AMD EPYC)."]}}